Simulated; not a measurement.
{"formula": "C6H6LiNO4", "space_group": "P2_1/c", "property": "spin–orbit splittings at the band edges", "method": {"name": "r²SCAN with spin–orbit coupling", "program": "dft", "known_error": "In our tests on 11 semiconductors with no atom heavier than tellurium, r²SCAN's split-off energies were typically 5% under the measured ones (in Carrier and Wei, arXiv:cond-mat/0403409), while its gaps are usually too narrow, and its spin splittings have had only one test against measurement (Sakano et al., arXiv:1205.3005)."}, "notes": ["The bands, and so the gap, were made self-consistent with spin–orbit coupling, with no atom moved.", "The crystal has an inversion, which with time reversal keeps every level twofold, so no band's spins are split.", "Coordinates of k are in the reciprocal axes of the conventional cell.", "The remaining notes are on the crystal's structure and ground state.", "The gap in r²SCAN+rVV10 is typically 20 to 30% too narrow, by our tests."], "structure": {"cell": {"a": 8.541, "b": 9.93, "c": 7.865, "beta": 89.1}, "sites": [["Li", "4e", 0.0888, 0.1005, 0.0591], ["C", "4e", 0.0506, 0.6518, 0.772], ["C", "4e", 0.1701, 0.6086, 0.8992], ["C", "4e", 0.1883, 0.0268, 0.4401], ["C", "4e", 0.2618, 0.7024, 0.9841], ["C", "4e", 0.2903, 0.0648, 0.5645], ["C", "4e", 0.367, 0.6607, 0.1042], ["O", "4e", 0.0116, 0.2355, 0.2064], ["O", "4e", 0.0201, 0.571, 0.6532], ["O", "4e", 0.3139, 0.1107, 0.0375], ["O", "4e", 0.4735, 0.012, 0.7635], ["N", "4e", 0.3778, 0.5283, 0.1453], ["H", "4e", 0.1204, 0.1044, 0.3779], ["H", "4e", 0.2509, 0.6908, 0.4584], ["H", "4e", 0.3079, 0.168, 0.6039], ["H", "4e", 0.3669, 0.0817, 0.9319], ["H", "4e", 0.383, 0.077, 0.1262], ["H", "4e", 0.4427, 0.7276, 0.1739]], "relaxed_in": "r²SCAN+rVV10", "starting_structure": "a measured one from the Crystallography Open Database"}, "values": {"r²SCAN_gap_without_the_coupling_eV": 2.99, "r²SCAN_gap_with_the_coupling_eV": 2.99, "valence_top_at": "Γ", "conduction_bottom_at": "zone-boundary point k = (0.5, 0, 0)", "valence_spin_splitting_meV": 0, "valence_spin_splitting_coefficient_α_eV_Å": 0, "conduction_spin_splitting_meV": 0, "conduction_spin_splitting_coefficient_α_eV_Å": 0}, "ground_state": {"method": "r²SCAN+rVV10", "program": "dft", "energy_above_hull_meV_per_atom": 256, "magnetic_order": "none"}, "notes_on_the_results": {"notes": ["Without the coupling, neither edge is a threefold level that lies clear of the other bands, so no split-off energy is given."]}, "run_times": {"this_property": ["r²SCAN single point, 2 runs (72 atoms): 9 s (16 k-points) and 18 s (60 k-points) on 16 vCPUs (AMD EPYC).", "r²SCAN single point with band energies, 3 runs (72 atoms, 16 k-points): from 15 s (bands at 21 k-points) to 28 s (bands at 69 k-points) on 16 vCPUs (AMD EPYC), summing to 59 s.", "r²SCAN+SOC single point with band energies (72 atoms, 16 k-points, with a search for the band edges over many further k-points): 34 s on 16 vCPUs (AMD EPYC).", "Together these used 32 vCPU-minutes."]}}